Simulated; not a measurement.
{"formula": "Na2Sc2RuO6", "space_group": "C2/m", "property": "relaxed structure and formation energy", "method": {"name": "r²SCAN", "program": "dft", "known_error": "On oxides and halides in our tests, it missed measured formation enthalpies by 0.07 eV per atom and volumes by 1% on average. Its competing phases and elements may have used any of our builds. Put on one zero, their energies agreed within 0.13 meV per atom in nine of ten, but about one magnetic run in fifty ended in another state."}, "notes": ["A learned potential took the relaxation's first steps, and DFT finished it. No distortion of lower symmetry was looked for, except any that an order of spins or orbitals brings, so the crystal may be unstable against one.", "The hull is built from a list of measured and predicted phases of these elements, in the same method. Most of those were relaxed by a learned potential and then loosely by DFT, which in a few left the potential's cell as it was.", "In our tests the cohesive energies of 22 transition metals missed by 0.4 eV per atom on average, and a compound carries its elements' errors in proportion.", "A label such as O1 counts that element's sites, in the structure's order.", "The formation energy is relative to bcc Na, hcp Sc (ferromagnetic in r²SCAN, unlike the real metal; the moments lower that metal by about 40 meV per Sc atom), hcp Ru and O₂ molecules.", "Our list of phases has no other structure of this formula, so none was compared.", "Its gap is called direct or indirect in the zone of the magnetic cell, which is twice as large as the crystal's primitive cell and folds its bands.", "The calculation leaves out spin–orbit coupling, which is strong on Ru, and can change or remove the moments, and with them the order and any gap.", "r²SCAN can choose the wrong magnetic order, or give one to a crystal that really has none."], "caution": "Some of these results are doubtful; see the notes after them.", "values": {"formation_energy_eV_per_atom": -2.54, "energy_above_hull_meV_per_atom": 51, "cohesive_energy_eV_per_atom": 5.59, "band_gap_eV": 0.73, "gap_is_direct": false, "least_direct_gap_eV": 0.75, "density_g_per_cm3": 4.05, "volume_Å3_per_atom": 12.43, "magnetic_order": "antiferromagnetic", "kind_of_order_is_decided_in_this_method": true, "net_moment_μB_per_formula_unit": 0.0, "dimensions_of_bonding": 3, "is_polar": false, "nearest_neighbours_Å": {"Ru–O": 2.03, "Sc–O": 2.1, "Na–O": 2.39}, "neighbours": {"Na": "6 O (4 at 2.39 and 2 at 2.53 Å) [NaO₆ octahedron, angles 77 to 103°]", "Sc": "6 O (4 at 2.10 and 2 at 2.14 Å) [ScO₆ octahedron, angles 80 to 98°]", "Ru": "6 O (4 at 2.03 and 2 at 2.05 Å) [RuO₆ octahedron, angles 84 to 96°]", "O1": "1 Ru at 2.05 Å, 2 Sc at 2.10 Å and 2 Na at 2.39 Å", "O2": "1 Ru at 2.03 Å, 2 Sc at 2.10 and 2.14 Å and 2 Na at 2.39 and 2.53 Å"}, "shortest_distances_of_other_pairs_Å": {"Na–Na": 3.0, "Sc–Sc": 3.01, "Sc–Ru": 3.09, "Na–Ru": 3.24, "Na–Sc": 3.3}, "lowest_mixture_of_other_formulas": [{"formula": "NaScO2", "space_group": "R-3m", "share_of_atoms": 0.727, "formation_energy_eV_per_atom": -3.114, "structure_is_from": "the Materials Project"}, {"formula": "RuO2", "space_group": "P4_2/mnm", "share_of_atoms": 0.273, "formation_energy_eV_per_atom": -1.193, "structure_is_from": "the Materials Project"}], "energy_above_that_mixture_meV_per_atom": 51}, "structure": {"cell": {"a": 5.385, "b": 9.252, "c": 5.754, "beta": 107.53}, "sites": [["Na", "4g", 0, 0.162, 0], ["Sc", "4h", 0, 0.3371, 0.5], ["Ru", "2c", 0, 0, 0.5], ["O", "4i", 0.2573, 0, 0.3007], ["O", "8j", 0.2183, 0.1634, 0.6938]], "relaxed_in": "r²SCAN", "before_relaxation": {"source": "a calculated one from the Alexandria database", "space_group": "C2/m", "cell": {"a": 5.426, "b": 9.335, "c": 5.844, "beta": 107.23}, "sites": [["Na", "4g", 0, 0.1621, 0], ["Sc", "4h", 0, 0.3367, 0.5], ["Ru", "2c", 0, 0, 0.5], ["O", "4i", 0.2582, 0, 0.3018], ["O", "8j", 0.2185, 0.1641, 0.6932]]}}, "notes_on_the_results": {"notes": ["Through its 6 O, Na shares edges with 3 Na, 4 Sc and 2 Ru, and corners with 4 Sc and 2 Ru. Through its 6 O, Sc shares edges with 4 Na, 3 Sc and 3 Ru, and corners with 4 Na. Through its 6 O, Ru shares edges with 4 Na and 6 Sc, and corners with 4 Na.", "In its magnetic order, a distortion shifts atoms by up to 0.05 Å, which is averaged out in the structure that is given. Before that averaging, Ru has 6 O (2 at 1.98, 2 at 2.05 and 2 at 2.08 Å).", "Without a U, the gap in r²SCAN of a compound with moments on an open d shell can be several times too narrow."]}, "run_times": {"relaxation_and_ground_state": ["The learned potential PET-MAD, first guess at the structure, which DFT may not use (11 atoms): 15 s on 4 vCPUs (AMD EPYC).", "r²SCAN single point, 7 runs (11 atoms): from 10 s (160 k-points, light settings) to 18 s (180 k-points, spin-polarised, light settings) on 4 vCPUs (Intel Xeon), summing to 1.8 min.", "r²SCAN single point, 10 runs (spin-polarised): from 6 s (22 atoms, 96 k-points, light settings) to 28 s (22 atoms, 80 k-points, light settings) on 16 vCPUs, summing to 2.9 min.", "r²SCAN relaxation, 2 runs (spin-polarised): 12 s (11 atoms, 160 k-points, 5 steps) and 3.1 min (22 atoms, 80 k-points, 11 steps) on 16 vCPUs (Intel Xeon).", "r²SCAN single point with band energies, 2 runs (22 atoms, 144 k-points, spin-polarised): 30 s (bands at 38 k-points) and 77 s (bands at 275 k-points) on 16 vCPUs (Intel Xeon).", "Together these used 2.3 vCPU-hours."]}}